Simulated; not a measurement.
{"formula": "BaBiO2(NO3)", "space_group": "Cm", "property": "spontaneous polarisation and its reversal", "method": {"name": "r²SCAN, by the Berry phase along a path from a relaxed non-polar structure, at 0 K", "program": "The DFT code, with our own scripts for that structure, the path, the branch and the barrier", "known_error": "No measurement tests this route's polarisation, but those of 22 ferroelectric phases were typically 28% from the measured ones in our tests."}, "notes": ["The polarisation by this route is the change from the reference, a non-polar structure halfway to the reversed crystal, on the one branch that the Berry phase follows over 10 points of a path from there to the crystal, which are interpolated and not relaxed. It is the charge that this route carries, and one that moves other atoms, or turns whole molecules, can give another size or the opposite sign.", "The components add as vectors along the cell's oblique axes, and so aren't projections.", "The reference was relaxed with its symmetry held, and is given with its own axes, origin and order of sites.", "The reference is the top of the path. Another route could be easier.", "The ideal field comes from the path's steepest slope of the energy against the polarisation, with the whole crystal turning over at once. Real crystals switch at far lower fields, by moving the walls between domains, if they don't break down first.", "Where a cation has a lone pair, as Pb, Bi and Sn can, r²SCAN can greatly overstate the polar distortion, as it did in PbTiO₃ and Sn₂P₂S₆.", "Spin–orbit coupling, which the path leaves out, may narrow the gap along it, and if it closes the gap the polarisation doesn't hold."], "caution": "Some of these results are doubtful; see the notes after them.", "structure": {"cell": {"a": 5.741, "b": 15.434, "c": 6.007, "beta": 90.62}, "sites": [["Ba", "4b", 0, 0.1521, 0], ["Bi", "4b", -0.0065, 0.3138, 0.4985], ["N", "2a", 0.4594, 0, 0.0297], ["N", "2a", 0.9763, 0, 0.5332], ["O", "2a", 0.0717, 0, 0.7238], ["O", "2a", 0.2788, 0, 0.1454], ["O", "4b", 0.0472, 0.4293, 0.972], ["O", "4b", 0.2421, 0.2496, 0.7216], ["O", "4b", 0.2443, 0.2515, 0.2758], ["O", "4b", 0.4291, 0.4295, 0.4418]], "relaxed_in": "r²SCAN", "starting_structure": "a calculated one from the Alexandria database"}, "values": {"spontaneous_polarisation_μC_per_cm2": null, "switching_barrier_upper_bound_meV_per_atom": 649, "polar_well_depth_upper_bound_meV_per_atom": null, "ideal_switching_field_upper_bound_MV_per_cm": 280, "polarisation_by_this_route_μC_per_cm2": 45.8, "its_components_along_the_axes_μC_per_cm2": {"a": -30.9, "c": 33.4}, "quanta_between_branches_μC_per_cm2": {"a": 34.6, "c": 36.2}, "shifts_along_the_polarisation_Å": {"Ba": 0.25, "Bi": 0.26, "N1": 0.54, "N2": 0.49, "O1": -1.18, "O2": -0.28, "O3": -0.06, "O4": 0.24, "O5": 0.29, "O6": 0.26}, "reference_band_gap_eV": 0.45, "reference_energy_above_the_crystal_meV_per_atom": 649, "reference_structure": {"space_group": "C2/m", "cell": {"a": 5.862, "b": 14.267, "c": 6.23, "beta": 95.86}, "sites": [["Ba", "4g", 0, 0.3561, 0], ["Bi", "4h", 0, 0.1831, 0.5], ["N", "2a", 0, 0, 0], ["N", "2d", 0, 0.5, 0.5], ["O", "4g", 0, 0.0821, 0], ["O", "4h", 0, 0.4192, 0.5], ["O", "4i", 0.2967, 0, 0.8027], ["O", "8j", 0.2315, 0.2656, 0.7123]]}}, "ground_state": {"method": "r²SCAN", "program": "dft", "energy_above_hull_meV_per_atom": 0, "magnetic_order": "none"}, "notes_on_the_results": {"notes": ["The polarisation is given as this route's and not as the crystal's, since the route breaks covalent bonds of N and O, and so doesn't show that a field could reverse the crystal.", "The shifts of the crystal's sites run from the reference to the crystal, and are measured from the mean of the O atoms. The largest shift in any direction is 1.45 Å, of O.", "The path has a gap at every point that was calculated.", "The reference lies so high that it says little of how firmly the crystal is polar, and no depth is given for the polar well.", "The remaining notes are on the crystal's structure and ground state.", "Without spin–orbit coupling, a wide gap in r²SCAN of an oxide of Bi is typically within about 10% of the measured edge of absorption."]}, "run_times": {"this_property": ["r²SCAN relaxation, 2 runs (16 atoms): 9 s (72 k-points, 2 steps) and 15 s (36 k-points, 10 steps) on 16 vCPUs (AMD EPYC).", "r²SCAN single point (16 atoms, 160 k-points): 12 s on 16 vCPUs (AMD EPYC).", "r²SCAN single point with band energies, 3 runs (16 atoms, 108 k-points): from 9 s (bands at 15 k-points) to 45 s (bands at 161 k-points) on 16 vCPUs, summing to 70 s.", "r²SCAN single point with Berry-phase polarisation, 12 runs (16 atoms, 6×6×6 k-mesh): 38 to 68 s each on 16 vCPUs (AMD EPYC), summing to 10 min.", "Together these used 3.2 vCPU-hours."]}}